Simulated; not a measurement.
{"formula": "K2SiCl6", "space_group": "Fm-3m", "property": "effective masses", "method": {"name": "r²SCAN+rVV10 without spin–orbit coupling or phonons, as the bare bands' conductivity masses, averaged over each edge's carriers at 300 K", "program": "The DFT code and BoltzTraP2 26.3.1", "known_error": "In our tests against HSE06 with spin–orbit coupling, r²SCAN's mean masses were 8% off for the electrons of 12 semiconductors and 13% off for the holes of nine, which were mostly too light."}, "notes": ["The distance to the next band is the least at one k-point, among the states within 0.1 eV of the edge.", "Spin–orbit coupling splits a degenerate valence top, and in our tests on nine cubic crystals made the holes' density-of-states mass 1.8 times lighter.", "The remaining notes are on the crystal's structure and ground state.", "The gap of a halide in r²SCAN+rVV10 is typically 25 to 35% too narrow, by our tests."], "values": {"electron_mass_mₑ": 0.53, "electron_density_of_states_mass_mₑ": 0.52, "effective_density_of_conduction_states_at_300_K_per_cm3": 9.4e+18, "conduction_bottom_at": "Γ", "distance_to_the_next_conduction_band_eV": 3.03, "hole_mass_mₑ": 1.8, "hole_density_of_states_mass_mₑ": 7.0, "effective_density_of_valence_states_at_300_K_per_cm3": 4.6e+20, "valence_top_at": "Γ", "distance_to_the_next_valence_band_eV": 0.0}, "structure": {"cell": {"a": 9.534}, "sites": [["K", "8c", 0.25, 0.25, 0.25], ["Si", "4a", 0, 0, 0], ["Cl", "24e", 0.2328, 0, 0]], "relaxed_in": "r²SCAN+rVV10", "starting_structure": "a calculated one from the Alexandria database"}, "ground_state": {"method": "r²SCAN+rVV10", "program": "dft", "energy_above_hull_meV_per_atom": 24, "magnetic_order": "none"}, "notes_on_the_results": {"notes": ["Three bands meet at the valence top, to within 5 meV."]}, "run_times": {"this_property": ["r²SCAN+rVV10 single point with band energies, 2 runs (9 atoms, 4×4×4 k-mesh): 6 s (bands at 2 k-points) and 7 s (bands at 16 k-points) on 4 vCPUs (Intel Xeon).", "r²SCAN+rVV10 single point with band energies, 4 runs (9 atoms, 4×4×4 k-mesh): from 4 s (bands at 135 k-points) to 8 s (bands at 84 k-points) on 16 vCPUs, summing to 24 s.", "BoltzTraP2, band interpolation and Boltzmann transport (9 atoms, 4 bands, 209 irreducible k-points): 8 s on 4 vCPUs (AMD EPYC).", "Together these used 7.8 vCPU-minutes."]}}